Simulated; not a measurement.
{"title": "Diffusion of Mg through Mo₂C, by Mo vacancies", "series": ["Guests in Mo₂C, on the Mo site", "Mg in conducting carbides, on a metal's site"], "method": "Plane-wave PAW DFT in our DFT code, in a neutral periodic cell of the ideal crystal, of fixed size, at 0 K, with no zero-point energy or spin–orbit coupling. The learned potential PET-OMat-S 1.0 proposed starting structures, and gives none of the values. r²SCAN relaxed them with quicker settings: a 2×2×2 k-mesh, a smearing of 0.2 eV, coarser grids, larger cores for a host's late metals, and plane waves that fade out around 390 eV. r²SCAN's energies are single points at those structures, on a 6×6×5 mesh (interpolated from a coarser one) with that cutoff at 450 eV and a search for lower electronic and magnetic states, and are extrapolated from a smearing of 0.1 eV to none. PBEsol, RPBE and optB86b-vdW gave single points on the coarse mesh, with spin only where r²SCAN has moments and with those structures stretched to each one's own lattice, and take r²SCAN's correction for the mesh.", "search": "The potential found 51 forms and tried 175 paths between them. r²SCAN then made 31 relaxations, screened the saddles that could matter by single points, and made 24 climbing-image elastic bands, from bent starts. No saddle's vibrations were calculated. The search allows one vacancy, within 5.6 Å of the guest, and at most one host atom on a wrong site, so it leaves out clusters of vacancies. This is diffusion through the perfect lattice, while in a real film grain boundaries are often much faster.", "definitions": "The migration barrier is the highest saddle of the lowest path found on which the guest can travel without end, over the defect's lowest form. The pair has to travel as a whole, so the vacancy must also get round the guest, or leave it and come back. A binding energy is positive where the two attract. The activation energies are the highest saddle over the lone guest on its site, with and without the cost of making the vacancy, and hold at low temperature while few guests are paired. But where a vacancy costs less than the binding energy, most guests on these sites are paired in equilibrium, so the one with equilibrium vacancies counts from the pair, and equals the migration barrier. Clusters aren't allowed for. A guest that prefers another sort of site has to pay that difference too. A removed host atom goes to a reservoir at either of two limits. Each is where the host meets that pure element (body-centred cubic Mo; diamond) or, if that comes first, where the other element's vacancies cost nothing. Each method has its own limits, which are named as in r²SCAN. These are outer bounds, which ignore antisites, the host's other compounds and any that the guest would form. A relaxation volume is by how much the defect would swell the crystal at a fixed shape (which the bulk modulus also assumes), and directions are on the conventional cell's three axes.", "known_errors": "Against measurements, the main method's activation energies with equilibrium vacancies, taken at a pure element's chemical potential or midway between the two and not at these records' narrower limits, were 51% off on average (2.25 eV, and at worst 101% too high, for Mo in MoSi₂) for 10 cases in TiC, ZrC, NbC, NiAl, MoSi₂, TiSi₂, CoSi₂ and TiN, and 9 were too high. That misses our mark for the values. The other functionals erred alike. The cell's size and the search's limits explain a part. The rest, which wasn't tested, is probably that real samples are off stoichiometry, and diffuse by clusters of defects or along boundaries. So diffusion in a real film may be many decades faster. The barrier wasn't checked apart from the other terms. In tests, a final mesh 1.6 times as dense moved 9 barriers by 0.01 eV on average (0.4% of their size, and 0.03 eV at most), and 21 vacancies' formation energies by 0.03 eV on average (1.4% of their size, and 0.13 eV at most). Cells of twice the size moved 14 barriers by 0.09 eV on average (3.0% of their size, and 0.39 eV at most), and 12 vacancies' formation energies by 0.07 eV on average (2.3% of their size, and 0.29 eV at most). VASP in our DFT code's place moved 7 barriers by 0.01 eV on average (0.3% of their size, and 0.02 eV at most), and 4 vacancies' formation energies by 0.01 eV on average (0.3% of their size, and 0.02 eV at most). The search can miss a lower path or form. Of 53 routes that a test searched again, twice as hard and with other potentials, 4 ended with a saddle or a resting form over 0.1 eV lower, and 2 with one that much higher, by up to 23% of the barrier. Binding energies are less sure in proportion. The denser mesh moved 7 of them by 0.03 eV on average (9% of their size, and 0.06 eV at most), and the larger cells moved 10 by 0.04 eV (10%, and 0.14 eV at most).", "host": {"name": "Mo₂C", "structure": "anti-α-PbO₂ type", "space_group": "Pbcn (60)", "r²SCAN lattice constants, Å": [4.725, 6.052, 5.209], "r²SCAN bulk modulus, GPa": 308, "supercell": "144 sites, at least 12.05 Å from their images", "formation energy, eV per atom": {"r²SCAN": -0.17, "PBEsol": -0.2, "RPBE": -0.18, "optB86b-vdW": -0.19}, "r²SCAN mean Bader charges, e": {"Mo": 0.8, "C": -1.61}, "r²SCAN chemical potentials, in eV from the pure elements'": {"Mo-rich": {"Mo": 0.0, "C": -0.51}, "C-rich": {"Mo": -0.25, "C": 0.0}}}, "values": {"migration barrier, eV": {"r²SCAN": 2.79, "PBEsol": 3.01, "RPBE": 2.79, "optB86b-vdW": 2.83}, "vacancy's formation energy, eV": {"against pure Mo": {"r²SCAN": 2.52, "PBEsol": 2.93, "RPBE": 2.46, "optB86b-vdW": 2.77}, "Mo-rich": {"r²SCAN": 2.52, "PBEsol": 2.93, "RPBE": 2.46, "optB86b-vdW": 2.77}, "C-rich": {"r²SCAN": 2.27, "PBEsol": 2.63, "RPBE": 2.19, "optB86b-vdW": 2.49}}, "activation energy with equilibrium vacancies, eV": {"Mo-rich": {"r²SCAN": 5.09, "PBEsol": 5.68, "RPBE": 5.03, "optB86b-vdW": 5.37}, "C-rich": {"r²SCAN": 4.84, "PBEsol": 5.38, "RPBE": 4.76, "optB86b-vdW": 5.09}}, "binding energy of the lowest pair, eV": {"r²SCAN": 0.22, "PBEsol": 0.25, "RPBE": 0.22, "optB86b-vdW": 0.24}, "activation energy at a fixed concentration of vacancies, eV": {"r²SCAN": 2.57, "PBEsol": 2.75, "RPBE": 2.57, "optB86b-vdW": 2.6}, "r²SCAN binding energy of a pair 5.59 Å apart, partly with the quicker settings, eV": 0.0, "the path's highest hop that moves the guest": {"in which": "the guest moves 2.75 Å", "its top over the lowest pair, eV": {"r²SCAN": 1.04, "PBEsol": 1.12, "RPBE": 1.03, "optB86b-vdW": 1.05}}, "directions": "That barrier is for travel within the (0 1 0) plane or any equivalent. A vacancy that goes further than 5.6 Å from the guest wasn't tried, and might open more directions at that barrier.", "migration barrier in all three dimensions (an upper bound), eV": {"r²SCAN": 2.95, "PBEsol": 3.01, "RPBE": 2.97, "optB86b-vdW": 2.84}, "agreement": "r²SCAN, PBEsol, RPBE and optB86b-vdW put the migration barrier from 2.79 to 3.01 eV, a spread of 8% of r²SCAN's value."}, "rates": {"about": "Each is log₁₀ of a rate in s⁻¹, as ν exp(−E/kT) with that functional's energy. ν is 3.9 THz, the frequency in a sine-shaped well of the limiting hop's r²SCAN height, length and mass. That leaves out the entropy and the number of equivalent hops, which can add two or more decades, and an error of 0.1 eV is 0.75 decades at 400 °C.", "one pair's passages over the highest saddle": {"100 °C": {"r²SCAN": -25.0, "PBEsol": -28.0, "RPBE": -25.2, "optB86b-vdW": -25.7}, "400 °C": {"r²SCAN": -8.3, "PBEsol": -9.9, "RPBE": -8.3, "optB86b-vdW": -8.6}, "800 °C": {"r²SCAN": -0.5, "PBEsol": -1.5, "RPBE": -0.5, "optB86b-vdW": -0.7}}}, "the lowest form, in r²SCAN": {"form": "The guest is on a site of Mo, 0.18 Å from its centre. Empty site: Mo (2.7 Å from the guest).", "guest's nearest atoms' distances, Å": {"C": [2.16, 2.16, 2.18]}, "guest's Bader charge, e": 1.64, "guest's Bader volume, Å³": 5.4, "guest's moment, μB": 0.0, "relaxation volume, Å³": -3.4, "atoms around the guest (x y z from it, Å)": "C 1.07 -1.62 -0.94; C -1.34 -0.10 1.69; C -1.36 1.42 -0.94; Mo 2.20 -0.07 -1.87; Mo -0.13 1.38 2.58; Mo 2.28 -1.69 0.75; Mo -0.22 2.98 0.00; Mo -2.54 1.38 0.79; Mo -0.16 1.39 -2.65; Mo -0.21 -1.65 2.58; Mo -2.50 -1.63 0.81; Mo -0.15 -3.11 -0.07; Mo -0.15 -1.67 -2.65; Mo -2.58 -0.03 -1.83; C 1.05 2.83 1.62"}, "the highest saddle, in r²SCAN": {"on a hop in which": "an atom of Mo moves 2.92 Å", "that atom's nearest atoms' distances, Å": {"C": [2.04, 2.1, 2.54], "Mo": [2.55, 2.6]}, "guest's nearest atoms' distances, Å": {"C": [2.16, 2.17, 2.19]}, "guest's Bader charge, e": 1.65, "guest's Bader volume, Å³": 4.8, "guest's moment, μB": 0.0, "relaxation volume, Å³": -1.0, "atoms around the guest (x y z from it, Å)": "C -1.18 -0.14 1.80; C 1.09 -1.61 -0.98; C -1.30 1.50 -0.92; Mo 2.24 -0.03 -1.83; Mo 2.32 1.52 0.84; Mo -0.17 1.49 2.56; Mo -2.39 -1.52 0.89; Mo 2.40 -1.66 0.59; Mo -2.46 1.47 0.82; Mo -0.11 1.49 -2.63; Mo -0.14 3.03 -0.01; Mo -0.08 -3.05 -0.01; Mo -2.50 0.04 -1.78; Mo 1.46 -0.53 2.68; Mo -0.10 -1.59 -2.66"}, "path": {"about": "Energies here are r²SCAN's with the quicker settings, over form A, which is the lowest with the final ones. These hops can be repeated without end, and each round advances the guest by 2.36 Å along [1 0 0] on average.", "forms": {"A": {"energy, eV": 0.0, "form": "The guest is on a site of Mo, 0.18 Å from its centre. Empty site: Mo (2.7 Å from the guest)."}, "B": {"energy, eV": 0.18, "form": "The guest is on a site of Mo, 0.08 Å from its centre. Empty site: Mo (5.2 Å from the guest)."}, "C": {"energy, eV": 0.22, "form": "The guest is on a site of Mo, 0.07 Å from its centre. Empty site: Mo (4.1 Å from the guest)."}, "D": {"energy, eV": 0.28, "form": "The guest is on a site of Mo, 0.09 Å from its centre. Empty site: Mo (3.0 Å from the guest)."}, "E": {"energy, eV": 0.36, "form": "The guest is on a site of Mo, 0.07 Å from its centre. Empty site: Mo (2.9 Å from the guest)."}, "F": {"energy, eV": 0.31, "form": "The guest is on a site of Mo, 0.15 Å from its centre. Empty site: Mo (2.8 Å from the guest)."}, "G": {"energy, eV": 0.21, "form": "The guest is on a site of Mo, 0.09 Å from its centre. Empty site: Mo (5.5 Å from the guest)."}}, "hops": [{"from": "B", "to": "C", "in which": "an atom of Mo moves 2.83 Å", "top, eV": 2.69}, {"from": "C", "to": "D", "in which": "an atom of Mo moves 2.92 Å", "top, eV": 2.75}, {"from": "D", "to": "E", "in which": "an atom of Mo moves 2.79 Å", "top, eV": 2.74}, {"from": "E", "to": "F", "in which": "the guest moves 2.75 Å", "top, eV": 1.02}, {"from": "F", "to": "G", "in which": "an atom of Mo moves 2.83 Å", "top, eV": 2.75}, {"from": "G", "to": "C", "in which": "an atom of Mo moves 2.91 Å", "top, eV": 2.62}, {"from": "C", "to": "B", "in which": "an atom of Mo moves 2.83 Å", "top, eV": 2.69}]}, "run_times": ["r²SCAN relaxation of the perfect supercell, in our DFT code (144 atoms): 133 s on 16 vCPUs (AMD EPYC).", "r²SCAN single points at the full cutoff, on the fine mesh with a search for lower electronic states, and on the coarse mesh, in our DFT code, 2 runs (143 to 144 atoms): 696 to 727 s each on 32 vCPUs (AMD EPYC).", "single points in PBEsol, RPBE, optB86b-vdW, in our DFT code, 2 runs (143 to 144 atoms): 348 to 395 s each on 8 vCPUs (AMD EPYC).", "relaxations of a reference crystal or molecule in each functional, in our DFT code, 8 runs (1 to 12 atoms): 5 to 66 s each on 8 vCPUs (AMD EPYC, Intel Xeon).", "a search for forms and paths with the learned potential PET-OMat-S 1.0, which only proposes structures (143 atoms): 1,387 s on 8 vCPUs (AMD EPYC).", "a stretch of the search for the lowest path, which is many r²SCAN relaxations and elastic bands, in our DFT code (143 atoms): 674 s on one H100.", "r²SCAN single points at the full cutoff, on the fine mesh with a search for lower electronic states, and on the coarse mesh, in our DFT code, 8 runs (143 to 144 atoms): 42 to 66 s each on one H100.", "single points in PBEsol, RPBE, optB86b-vdW, in our DFT code, 2 runs (143 to 144 atoms): 13 to 60 s each on one H100.", "a search for single sites' forms with the learned potential PET-OMat-S 1.0, which only proposes structures, 2 runs (143 to 144 atoms): 80 to 343 s each on 4 vCPUs (AMD EPYC, Intel Xeon).", "r²SCAN relaxations of one site, in our DFT code, 2 runs (143 to 144 atoms): 397 to 1,645 s each on 8 vCPUs (AMD EPYC, Intel Xeon Platinum 8259CL)."]}